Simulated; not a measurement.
{"formula": "LiGdF4", "space_group": "I4_1/a", "property": "the elastic constants, and the bulk, shear and Young's moduli", "method": {"name": "small strains, starting from the crystal as relaxed in AM05", "program": "VASP 6.6.1", "run_in": "AM05", "as_run": ["VASP strained the relaxed crystal, in AM05."], "in_general": "The cell is strained slightly along each independent direction, its atoms are relaxed, and the elastic constants are read from the stresses, in the ground state's own method and magnetic order. The moduli are Hill's means for a dense polycrystal at 0 K. They say how a perfect crystal gives at first, and nothing of when it yields or breaks. Our DFT code, VASP or ABINIT gives the forces and stresses, and our own scripts fit the constants to them. Outside our DFT code they also relax the atoms, and they correct VASP's stress for its cutoff."}, "notes": ["VASP strained the relaxed crystal, in AM05."], "structure": {"origin_choice": 2, "cell": {"a": 5.245, "c": 10.923}, "sites": [["Li", "4a", 0, 0.25, 0.125], ["Gd", "4b", 0, 0.25, 0.625], ["F", "16f", 0.1636, 0.031, 0.7944]], "relaxed_in": "AM05", "starting_structure": "a calculated one, made by putting other elements into a structure from the Materials Project or the Crystallography Open Database and relaxing it with the learned potential PET-OMat"}, "values": {"bulk_modulus_in_GPa": 76, "shear_modulus_in_GPa": 30, "Young's_modulus_in_GPa": 81}, "notes_on_the_results": {"notes": ["Elastic constants in GPa (atoms relaxed under strains of about 1%, x along a and y in the plane of a and b): C₁₁ = 109, C₁₂ = 49.5, C₁₃ = 57.5, C₃₃ = 147, C₄₄ = 35.6, C₆₆ = 22.9, C₁₆ = 10.0.", "A polycrystal, by Hill's mean: bulk modulus 76.1 GPa, shear modulus 30.4 GPa, Young's modulus 80.6 GPa, Poisson's ratio 0.32."]}, "run_times": {"this_calculation": ["The learned potential PET-OMat, finite-difference Hessian to precondition DFT's relaxation, 5 runs (12 atoms): 9 to 11 s each on 4 vCPUs (AMD EPYC), summing to 49 s.", "VASP, AM05 relaxation in a fixed cell for the elastic constants, 5 runs (12 atoms, 128 k-points, spin-polarised): from 2.4 min (2 steps) to 10 min (3 steps) on 16 vCPUs (AMD EPYC), summing to 35 min.", "Together these used 9.3 vCPU-hours."]}}